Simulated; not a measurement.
{"formula": "Ba2Zn5Sn3", "space_group": "Ibam", "property": "Bader charges", "method": {"name": "r²SCAN, with Bader's analysis of the density", "program": "our DFT code", "known_error": "In our tests on over 100 crystals, our DFT code's and VASP's mean charges of an element differed by 0.01 e in the median, and by about 0.3 e at most, in perchlorates, where our DFT code's match a calculation with all the electrons."}, "notes": ["Sites are numbered by element in the order of the structure's list, and are given only where an element's atoms differ by 0.05 e or more.", "A Bader charge is not an oxidation state: in a salt it's usually smaller, and in an alloy it also counts how the atoms share the space.", "Our own script averages the atoms' charges, and gives any maximum of the density on a bond between two like atoms of a non-metal or metalloid to those atoms.", "Electrons between the atoms, as in an electride, count as an atom's unless the density has a maximum there.", "The values leave out spin–orbit coupling."], "structure": {"cell": {"a": 11.262, "b": 13.177, "c": 6.609}, "sites": [["Ba", "8j", 0.2454, 0.1236, 0], ["Zn", "4a", 0, 0, 0.25], ["Zn", "8g", 0, 0.2587, 0.25], ["Zn", "8j", 0.1284, 0.3683, 0], ["Sn", "4b", 0.5, 0, 0.25], ["Sn", "8j", 0.1281, 0.8701, 0]], "relaxed_in": "r²SCAN", "starting_structure": "a calculated one from the Alexandria database"}, "values": {"mean_charges_e": {"Ba": 1.23, "Zn": -0.14, "Sn": -0.59}, "charges_of_unlike_sites_e": {"Zn1": -0.05, "Zn2": -0.09, "Zn3": -0.24, "Sn1": -0.42, "Sn2": -0.67}, "mean_basin_volumes_Å3": {"Ba": 27.2, "Zn": 19.9, "Sn": 30.5}}, "ground_state": {"method": "r²SCAN", "program": "our DFT code", "energy_above_hull_meV_per_atom": 26, "magnetic_order": "none"}, "run_times": {"this_property": ["Our DFT code, r²SCAN single point with Bader charges (20 atoms, 256 k-points): 39 s on 16 vCPUs (Intel Xeon)."]}}